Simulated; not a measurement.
{"formula": "CrIr3", "space_group": "Pm-3m", "property": "optical response and colour of a metal", "method": {"name": "r²SCAN", "program": "dft", "known_error": "In our tests on 21 metals, its reflectance near 633 nm missed the measured one by 4 percentage points in the median, but by 19 to 28 in copper, TiN and AuAl₂, and in an earlier test by 38 in VN."}, "notes": ["The spectrum is that of independent particles, without local fields or spin–orbit coupling. The free electrons' damping isn't calculated, but taken as 0.1 eV. The transitions between bands are smeared by 0.1 eV, and their lifetimes, which would smooth peaks and dips, are left out.", "A reflectance is a flat surface's at normal incidence, and the colour is that of its mirror reflection in daylight. They and ε are means over polarisations. The film is free-standing and has that mean ε, and the sunlight is AM1.5G. The sphere is far smaller than the wavelength, and a value for a range is a mean over photon energy. The dip is the lowest clear local minimum from 390 to 750 nm, and its place is only rough.", "These are the figures of the magnetic order that is given, and can change much with that order. The plasma energy and colour can be far off if the moments are false.", "The lowest plasmon is taken as the first energy at which ε₁ rises through zero with an ε₂ under 2, or under 5 if that zero is sharp.", "The remaining notes are on the crystal's structure and ground state.", "r²SCAN can give a metal moments that are too large, or that the real one lacks, and can choose the wrong order."], "structure": {"cell": {"a": 3.806}, "sites": [["Cr", "1a", 0, 0, 0], ["Ir", "3c", 0, 0.5, 0.5]], "relaxed_in": "r²SCAN", "starting_structure": "a calculated one from the Materials Project"}, "values": {"unscreened_plasma_energy_of_free_electrons_eV": 7.5, "lowest_plasmon_eV": null, "interband_onset_eV": null, "reflectance_percent": {"450 nm": 68, "550 nm": 67, "633 nm": 59, "650 nm": 58}, "permittivity_at_633_nm": {"ε1": 11, "ε2": 35}, "dip_in_reflectance": {"wavelength_nm": 660, "reflectance_percent": 58}, "interband_ε2": {"0.5 eV": 46, "0.75 eV": 35, "1 eV": 33, "1.25 eV": 44, "1.5 eV": 35, "2 eV": 38, "3 eV": 29, "5 eV": 7.7}, "colour_CIELAB": {"L*": 85, "a*": -2, "b*": -2, "C*": 3}, "sunlight_absorbed_by_an_opaque_piece_percent": 32, "daylight_through_a_10_nm_film_percent": 9, "absorption_of_a_small_sphere_in_water_um2_per_um3": {"400 to 700 nm": 7.0, "700 to 1350 nm": 3.7}, "mean_interband_ε2_from_800_to_2500_nm": 38}, "ground_state": {"method": "r²SCAN", "program": "dft", "energy_above_hull_meV_per_atom": 0, "magnetic_order": "ferromagnetic"}, "notes_on_the_results": {"notes": ["The mean ε₁ first rises through zero at 1.69 eV, but with an ε₂ of 33 that is too damped to count as a plasmon. The mean ε has no plasmon up to 24 eV.", "Up to 8 eV, the mean ε₂ of the transitions between bands has local peaks of 43 at 1.3 eV and 48 at 2.2 eV. It is already over 1 at 0.3 eV, the lowest energy that is looked at, so no onset is given.", "Between 0.5 and 5 eV, a small sphere of it in water absorbs with its most prominent peak at 1.82 eV, where its cross-section for each volume is 5.8 μm² per μm³ and ε is 4.1 + 32i. By 5 eV that cross-section has risen further, to 44. The sphere's plasmon needs ε₁ near −3.5 and a small ε₂."]}, "run_times": {"this_property": ["r²SCAN single point with independent-particle optics (4 atoms, 4,000 k-points, 38 empty bands, spin-polarised): 6.0 min on 4 vCPUs (AMD EPYC)."]}}